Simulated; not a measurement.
{"formula": "C8H18Cu2I2N2", "space_group": "P2_1/c", "property": "orbital make-up of the electronic states", "method": {"name": "r²SCAN+rVV10, with Löwdin's projections of the states", "program": "our DFT code", "known_error": "In our tests on 61 crystals, our DFT code and VASP agreed within 0.05 eV on a centre and 1 point on a share nine times in ten, but another choice of orbitals often changes a share by 10 to 60% of itself, and typically moves a centre by 0.1 eV, or by 0.3 for an early metal's d and 0.7 for a metal's p."}, "notes": ["Our DFT code projects the states on free atoms' orbitals, made orthogonal by Löwdin's method, and our own script averages over energy, so counts and shares are approximate.", "A shell's centre is the mean energy of the middle 80% of its filled states, over all its element's atoms, and its marks are the means around their 10% and 90% points. Its count includes its share of the bonds, so a formally empty shell has one too.", "What a shell has below the lowest energy that is counted, as in the 2s bands of N, O and F, is left out, so its count can be short.", "Energies are from the valence-band top, and states are counted down to −12 eV. A shell may have gaps between its marks, so its centre is a mean and needn't be a level. Weight in a distant band can pull a mark far out, and the centre too.", "The shares of the highest filled and the lowest empty state are means over any states that are degenerate with them. Those within 0.3 eV can differ, since a flatter band nearby can outweigh that state.", "These states are calculated without spin–orbit coupling, which would split I 5p.", "The remaining notes are on the crystal's structure and ground state.", "r²SCAN binds monovalent Cu in halides too weakly against divalent Cu and the metal, by 0.3 to 0.5 eV for each Cu atom in our tests against measurement. So it makes the real CuCl, CuBr and CuI unstable, and halides with less Cu too stable.", "r²SCAN+rVV10 puts Cu's and Ag's filled d levels too high, so such a compound's gap is typically 0.6 to 1.1 eV too narrow, and can close."], "caution": "Some of these results are doubtful; see the notes after them.", "structure": {"cell": {"a": 7.095, "b": 12.359, "c": 7.721, "beta": 92.04}, "sites": [["N", "4e", 0.1424, 0.0486, 0.3915], ["H", "4e", 0.017, 0.6903, 0.0725], ["H", "4e", 0.0793, 0.1321, 0.6215], ["H", "4e", 0.2423, 0.5413, 0.1089], ["H", "4e", 0.2358, 0.2294, 0.8449], ["H", "4e", 0.2631, 0.6065, 0.9046], ["H", "4e", 0.2576, 0.195, 0.1509], ["H", "4e", 0.3848, 0.117, 0.5142], ["H", "4e", 0.4212, 0.047, 0.3176], ["H", "4e", 0.461, 0.2403, 0.2688], ["Cu", "4e", 0.0411, 0.0228, 0.1461], ["C", "4e", 0.0121, 0.1141, 0.4939], ["C", "4e", 0.1719, 0.5559, 0.982], ["C", "4e", 0.3185, 0.2087, 0.2813], ["C", "4e", 0.3278, 0.1035, 0.3816], ["I", "4e", 0.2516, 0.6119, 0.488]], "relaxed_in": "r²SCAN+rVV10", "starting_structure": "a measured one from the Crystallography Open Database"}, "values": {"filled_shells": {"N 2p": {"electrons_per_atom": 3.2, "centre_eV": -6.07, "lower_mark_eV": -9.5, "upper_mark_eV": -2.7}, "H 1s": {"electrons_per_atom": 0.7, "centre_eV": -6.25, "lower_mark_eV": -10.0, "upper_mark_eV": -4.1}, "Cu 3d": {"electrons_per_atom": 9.8, "centre_eV": -1.52, "lower_mark_eV": -3.2, "upper_mark_eV": -0.7}, "C 2p": {"electrons_per_atom": 2.9, "centre_eV": -6.49, "lower_mark_eV": -9.3, "upper_mark_eV": -4.4}, "I 5p": {"electrons_per_atom": 5.5, "centre_eV": -2.74, "lower_mark_eV": -4.3, "upper_mark_eV": -0.8}}, "shares_within_0.3_eV_of_the_valence_band_top_percent": {"Cu 3d": 60, "I 5p": 28, "N 2p": 6, "H 1s": 2, "C 2p": 1, "the rest": 4}, "shares_within_0.3_eV_of_the_conduction_band_bottom_percent": {"H 1s": 15, "I 5p": 14, "C 2p": 5, "Cu 3d": 3, "N 2p": 2, "the rest": 62}, "shares_of_the_highest_filled_state_percent": {"Cu 3d": 59, "I 5p": 29, "N 2p": 6, "H 1s": 2, "C 2p": 1, "the rest": 4}, "shares_of_the_lowest_empty_state_percent": {"H 1s": 15, "I 5p": 13, "C 2p": 5, "N 2p": 4, "Cu 3d": 3, "the rest": 61}}, "ground_state": {"method": "r²SCAN+rVV10", "program": "our DFT code", "energy_above_hull_meV_per_atom": 133, "magnetic_order": "none"}, "notes_on_the_results": {"notes": ["The rest of the states lies in shells that aren't named, such as most elements' outer s, or in no orbital, as between the atoms. At the conduction-band bottom it is so large that the named shells are a poor description. Most metals' empty p shells aren't projected on, so their neighbours' counts and shares take in part of that weight."]}, "run_times": {"this_property": ["Our DFT code, r²SCAN+rVV10 single point with density of states (64 atoms, 48 k-points, 280-point k-mesh for the density of states): 2.2 min on 16 vCPUs (AMD EPYC)."]}}